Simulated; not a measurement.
{"formula": "Na3OCl", "space_group": "Pm-3m", "property": "point defect", "of": {"defect": "Cl vacancy"}, "method": {"name": "DD-RSH-CAM supercell at one k-point, with the atoms held where r²SCAN left them after a search in PBEsol, and corrected for its size", "program": "VASP 6.6.1, with our DFT code for the band gap and the permittivities, and pydefect 0.10.1 for the correction", "known_error": "Seven anion vacancies' levels were 0.2 eV from measured ones on average."}, "notes": ["Charges from +1 to −1 were calculated, in a supercell of 50 atoms whose images lie 10.0 Å apart. There, at one mean-value k-point, away from Γ, VASP relaxed five defect structures with PBEsol, and then, with r²SCAN, the best at each charge that the defect held. A relaxation stops, often at its first step in the second functional, once it is predicted to gain under 4 meV more in the first or 8 meV in the second, and that gain is counted. One that runs out of steps may have up to 50 meV left. The size correction (after Kumagai and Oba) uses a static permittivity of 14.5.", "In our tests on nine oxides of Zn, Cd or main-group metals, DD-RSH-CAM's gap was always wider than the measured one, by 0.7 eV on average. So this gap may be too wide, and levels may lie nearer one edge or both than is given.", "The remaining notes are on the crystal's structure and ground state.", "The gap in r²SCAN is typically 20 to 30% too narrow, by our tests."], "caution": "Some of these results are doubtful; see the notes after them.", "structure": {"cell": {"a": 4.466}, "sites": [["Na", "3c", 0, 0.5, 0.5], ["O", "1b", 0.5, 0.5, 0.5], ["Cl", "1a", 0, 0, 0]], "relaxed_in": "r²SCAN", "starting_structure": "a measured one from the Crystallography Open Database"}, "values": {"host_band_gap_eV": 5.98, "stable_charges": [1, 0, -1], "transition_levels": [{"charges": "+1/0", "above_valence_band_eV": 4.45, "below_conduction_band_eV": 1.53}, {"charges": "0/-1", "above_valence_band_eV": 5.11, "below_conduction_band_eV": 0.87}]}, "ground_state": {"method": "r²SCAN", "program": "our DFT code", "energy_above_hull_meV_per_atom": 7, "magnetic_order": "none"}, "notes_on_the_results": {"notes": ["VASP then ran DD-RSH-CAM on three of the defect's structures and on the perfect cell, with the atoms held. Those are the states that were stable in r²SCAN or might become so, and the hybrid hasn't tested any other charge. The valence-band top is the perfect cell's highest level, moved by r²SCAN's step from its k-point to the true top, and the gap of 6.0 eV is DD-RSH-CAM's by our DFT code. DD-RSH-CAM's share of exact exchange falls from 100% at short range to 38% at long range, which is the inverse of the crystal's electronic permittivity, and is half way between at 0.4 Å.", "As the Fermi level rises through the gap, the defect's charge goes from +1 to 0, then −1. (+1/0) lies 4.45 eV above the valence-band top and 1.53 eV below the conduction-band bottom. (0/−1) lies 5.11 eV above the valence-band top and 0.87 eV below the conduction-band bottom.", "Counting from the valence-band top, the study from r²SCAN's energies, in HSE06's gap of 3.6 eV, has (+1/0) at 2.83 eV; (0/−1) at 3.46 eV. That puts (+1/0) 0.75 eV and (0/−1) 0.12 eV below HSE06's conduction-band bottom.", "At a charge of +1, its 12 nearest Na (at first 3.16 Å away) move about 0.15 Å outwards. At a charge of 0, with one unpaired electron and 60% of the atoms' spin on eight O, its 12 nearest Na (at first 3.16 Å away) move about 0.05 Å outwards. At a charge of −1, its 12 nearest Na (at first 3.16 Å away) move about 0.05 Å inwards.", "Another form of this crystal is 3 meV per atom lower, so this one may be unstable to a distortion that this supercell can't hold."]}, "run_times": {"this_property": ["Our DFT code, r²SCAN DFPT permittivity and Born charges with their ground state (5 atoms, 256 k-points, further k-points of its own for the field's response): 10 s on 4 vCPUs (AMD EPYC).", "Our DFT code, RPA@r²SCAN dielectric matrix at one q-point with its ground state (5 atoms, 4 k-points, 800 empty bands, 150 eV screening cutoff): 7 s on 4 vCPUs (Intel Xeon).", "Our DFT code, DD-RSH-CAM single point (5 atoms, 5×5×5 k-mesh): 4 s on 16 vCPUs (AMD EPYC).", "Our DFT code, DD-RSH-CAM's screened stand-in single point with band energies (5 atoms, 5×5×5 k-mesh, bands at 2 k-points): 8 s on 16 vCPUs (AMD EPYC).", "Our DFT code, r²SCAN single point, 2 runs (5 atoms): 3 s (500 k-points) and 4 s (5×5×5 k-mesh) on 4 vCPUs (Intel Xeon).", "Our DFT code, HSE06 single point with band energies (5 atoms, 5×5×5 k-mesh, bands at 2 k-points): 6 s on 16 vCPUs (AMD EPYC).", "Our DFT code, r²SCAN single point with band energies (5 atoms, 256 k-points, bands at 4 k-points): 5 s on 4 vCPUs (Intel Xeon).", "Our DFT code, r²SCAN DFPT Γ-point phonons, permittivity and Born charges with their ground state (5 atoms, 256 k-points, further k-points of its own for the field's response): 31 s on 4 vCPUs (AMD EPYC).", "pydefect, finite-size charge corrections, 7 runs: 1 to 4 s each on 4 vCPUs (AMD EPYC), summing to 15 s.", "Its runs, timed or not, include those on the perfect crystal, and the semilocal search for the defect's structures."]}}